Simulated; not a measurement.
{"formula": "ScRh3", "space_group": "I4/mmm", "property": "plasma frequency and Fermi velocity", "method": {"name": "r²SCAN", "program": "The DFT code and BoltzTraP2 26.3.1", "known_error": "In our tests on 28 metals, its plasma frequencies missed the measured ones by 13% in the median and were mostly too high, most of all in the magnets Fe and FeSn, at 1.7 and 2.6 times the measured."}, "notes": ["BoltzTraP2 interpolated the bands from 387 irreducible k-points. The sums over the Fermi surface are at 300 K, without spin–orbit coupling. The plasma frequency is Drude's, unscreened. All electrons are taken to have one mean free path λ, which isn't calculated. Correlations that make electrons heavier are left out."], "values": {"plasma_frequency_eV": 4.16, "rms_fermi_velocity_1e5_m_per_s": 3.71, "resistivity_times_mean_free_path_1e-16_ohm_m2": 11.6, "lowest_plasma_frequency_eV": 2.84, "highest_plasma_frequency_eV": 4.69, "resistivity_times_mean_free_path_along_best_axis_1e-16_ohm_m2": 9.43, "resistivity_times_mean_free_path_along_worst_axis_1e-16_ohm_m2": 21.3}, "structure": {"cell": {"a": 3.895, "c": 15.644}, "sites": [["Sc", "4e", 0, 0, 0.1202], ["Rh", "4c", 0, 0.5, 0], ["Rh", "4d", 0, 0.5, 0.25], ["Rh", "4e", 0, 0, 0.3729]], "relaxed_in": "r²SCAN", "starting_structure": "a calculated one from the Alexandria database"}, "ground_state": {"method": "r²SCAN", "program": "dft", "energy_above_hull_meV_per_atom": 31, "magnetic_order": "none"}, "notes_on_the_results": {"notes": ["The plasma frequency is 4.69 eV in the ab plane and 2.84 along c, with a root mean square of 4.16. On their own k-mesh, these sums have 0.71 states per eV and atom at the Fermi level.", "The resistivity times λ is 9.43 × 10⁻¹⁶ Ω m² in the ab plane and 21.3 along c, with a harmonic mean of 11.6.", "The remaining notes are on the crystal's structure and ground state.", "The crystal lies 31 meV per atom above another structure of this formula, a measured one (COD 2310176) in space group Pm-3m."]}, "run_times": {"this_property": ["r²SCAN single point with band energies, 2 runs (8 atoms, 400 k-points): 12 s (bands at 65 k-points) and 29 s (bands at 161 k-points) on 4 vCPUs.", "r²SCAN single point with band energies, 3 runs (8 atoms, 400 k-points): from 10 s to 10 s (both of those: bands at 320 k-points) on 16 vCPUs (AMD EPYC), summing to 30 s.", "BoltzTraP2, band interpolation and Boltzmann transport, 3 runs (8 atoms, 10 bands): from 5 s (65 irreducible k-points) to 6 s (387 irreducible k-points) on 4 vCPUs (Intel Xeon), summing to 17 s.", "Together these used 12 vCPU-minutes."]}}